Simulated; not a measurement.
{"formula": "Tl2TcBr6", "space_group": "Fm-3m", "property": "band gap and magnetic moments under pressure", "method": {"name": "r²SCAN+rVV10, from cells of slightly less and more volume with the shape and atoms relaxed, at 0 K", "program": "dft", "known_error": "In our tests of r²SCAN on nine mostly stiff crystals without moments, the gap's dE/d ln V was on average 1.0 eV from the measured one and its dE/dP 7 meV per GPa, though a soft crystal's error per GPa can be many times that, and those tests say nothing of a magnet's slopes."}, "notes": ["The slopes leave out spin–orbit coupling, which can change them.", "The remaining notes are on the crystal's structure and ground state.", "Without a U, the gap in r²SCAN+rVV10 of a compound with moments on an open d shell can be several times too narrow.", "r²SCAN+rVV10 can choose the wrong magnetic order, or give one to a crystal that really has none."], "caution": "Some of these results are doubtful; see the notes after them.", "structure": {"cell": {"a": 10.226}, "sites": [["Tl", "8c", 0.25, 0.25, 0.25], ["Tc", "4a", 0, 0, 0], ["Br", "24e", 0.2451, 0, 0]], "relaxed_in": "r²SCAN+rVV10", "starting_structure": "a calculated one, made by putting other elements into a structure from the Materials Project or the Crystallography Open Database and relaxing it with the learned potential PET-OMat"}, "values": {"gap_slope_with_pressure_meV_per_GPa": null, "gap_slope_with_log_volume_eV": null, "least_direct_gap_slope_with_log_volume_eV": 1.54, "log_moment_slope_with_log_volume": 0.16, "hydrostatic_bulk_modulus_GPa": 23.6}, "ground_state": {"method": "r²SCAN+rVV10", "program": "dft", "energy_above_hull_meV_per_atom": 0, "band_gap_eV": 1.67, "band_gap_with_spin_orbit_eV": 1.58, "magnetic_order": "antiferromagnetic"}, "notes_on_the_results": {"notes": ["With 2% less and more volume (steps of 0.02 in ln V), and the shape and atoms relaxed, in the same magnetic order, the pressure changes by +0.50 and −0.44 GPa, which is a bulk modulus of 23.6 GPa.", "The r²SCAN+rVV10 gap changes by −46 meV when squeezed and by +34 meV when stretched. Those make no single slope, as the top of the valence bands moves to another k-point when stretched. The squeezed side alone gives a dE/d ln V of 2.29 eV and the stretched side 1.68, and neither counts as a result.", "The least direct gap changes by −31 meV when squeezed and by +30 meV when stretched, so its dE/d ln V is 1.54 eV and its dE/dP is −65.1 meV per GPa.", "The integral of the spin density's size, which is 0.36 μB per atom, changes by −0.32% when squeezed and by +0.30% when stretched, so d ln m/d ln V is 0.16.", "Its elastic constants didn't settle whether the structure is mechanically stable, and these results are for it with its symmetry kept.", "The remaining notes are on the crystal's structure and ground state.", "In its magnetic order, a distortion strains the crystal by up to 0.2%, which is averaged out in the structure that is given."]}, "run_times": {"this_property": ["r²SCAN+rVV10 relaxation in a fixed cell, 7 runs (18 atoms, 72 k-points, spin-polarised): from 18 s (2 steps) to 31 s (3 steps) on 16 vCPUs (Intel Xeon), summing to 2.5 min.", "r²SCAN+rVV10 single point with band energies, 3 runs (18 atoms, 72 k-points, bands at 21 k-points, spin-polarised): 12 to 20 s each on 16 vCPUs (Intel Xeon), summing to 44 s.", "Together these used 53 vCPU-minutes."]}}